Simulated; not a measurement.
{"material": "AlN with Er on 33.3% of the cation sites, stress-free", "series": ["AlN with 16 X on cation sites, in a cell of 48 formula units, stress-free: the element X changes", "AlN with n Er on cation sites, in a cell of 48 formula units, stress-free: the number n changes"], "method": "Plane-wave PAW DFT in our DFT code, with static nuclei, in a neutral periodic cell of 48 formula units, Al32Er16N48. Structures were searched with the learned potential PET-MAD, which also proposed the steps, and relaxed on r²SCAN+rVV10's forces at the k-point (¼, ¼, ¼). Values in r²SCAN, PBEsol and LDA are each relaxed again in that functional, on its own lattice, and HSE06's are single points on the r²SCAN+rVV10 structures. Energies, gaps and charges are taken on four k-points that include Γ, after a search for lower electronic states, which also tries spin in the main method, and in the others if the gap is narrow. A gap is between the last filled and the first empty level there, a defect's included. The smooth cutoff is centred at 570 eV, or 510 eV in HSE06. The cell's size and c/a are free, and it keeps its hexagonal or cubic shape. The cations are in one fixed quasi-random arrangement. The 4f shell of Er is held in the core. Coordinations are Hoppe's effective ones, with their weighted bond lengths. The layered structure is the wurtzite's own cell, relaxed with each column's mean buckling held at zero, so it needn't be a minimum. Rock salt and zinc blende have a quasi-random arrangement of their own. Two cells' levels are lined up by the mean electrostatic potential at their N atoms. There is no vibrational, surface or interface energy.", "known_errors": ["The checks against measurements give mean differences, for r²SCAN+rVV10 unless another method is named. Our marks were set beforehand. A value's is in brackets, and changes between compositions or stresses have to be within 50% of their size, with 80% going the right way.", "The lattice constant a, against AlScN and GaScN films: 0.8% off on 13 values (mark 1%); the changes are 31% off; 9 of 9 go the right way. This met our marks.", "The ratio c/a, against AlScN, AlBN, GaScN and ZnMgO films: 0.9% off on 20 values (mark 1.5%); the changes are 33% off; 12 of 12 go the right way. This met our marks.", "The HSE06 gap, against AlScN, AlBN, AlYN and ZnMgO films: 12% off on 13 values (mark 10%); the changes are 39% off; 7 of 8 go the right way. This missed our marks.", "The dopant's share past which rock salt is lower than wurtzite, against where it first appears in films: 33% off on 4 values (mark 25%). This missed our marks. It's 49% against 35 to 40% in AlScN, 37% against 58% in ZnMgO, and 19% against 30% in AlCrN.", "Other dopants weren't checked, nor the effects of vacancies or strain.", "VASP's r²SCAN+rVV10 differs by 1% on 7 energies (of 339 meV per formula unit on average).", "In undoped crystals, on 33 energies (of 350 meV per formula unit on average), the differences from the RPA are 3% for r²SCAN+rVV10, 5% for r²SCAN, 9% for PBEsol, 6% for LDA and 4% for HSE06.", "A doped cell's stress-free phases are searched twice, the second time harder. So a lower form may remain.", "Another quasi-random arrangement of the dopants changed 36 energies between phases by 5% on average, and 27 meV per formula unit at most."], "energy_over_the_wurtzite_phase_meV_per_formula_unit": {"layered hexagonal (held flat)": {"r²SCAN+rVV10": 202.1, "r²SCAN": 209.7, "PBEsol": 162.5, "LDA": 162.1, "HSE06": 200.8, "methods_agree_on_the_sign": "yes"}, "rock salt": {"r²SCAN+rVV10": 290.7, "r²SCAN": 325.8, "PBEsol": 217.0, "LDA": 208.0, "HSE06": 303.3, "methods_agree_on_the_sign": "yes"}, "zinc blende": {"r²SCAN+rVV10": 97.4, "r²SCAN": 96.6, "PBEsol": 92.9, "LDA": 95.5, "HSE06": 100.9, "methods_agree_on_the_sign": "yes"}}, "lowest_of_these": {"r²SCAN+rVV10": "wurtzite", "r²SCAN": "wurtzite", "PBEsol": "wurtzite", "LDA": "wurtzite", "HSE06": "wurtzite"}, "changes": {"from": "AlN, stress-free", "the layered hexagonal (held flat) phase's energy over the wurtzite phase's, in meV per formula unit": {"r²SCAN+rVV10": -15.3, "r²SCAN": -17.7, "PBEsol": -22.2, "LDA": -19.1, "HSE06": -15.1, "methods_agree_on_the_sign": "yes"}, "the rock salt phase's energy over the wurtzite phase's, in meV per formula unit": {"r²SCAN+rVV10": -10.2, "r²SCAN": -16.4, "PBEsol": 8.3, "LDA": 14.0, "HSE06": 12.9, "methods_agree_on_the_sign": "no"}, "the zinc blende phase's energy over the wurtzite phase's, in meV per formula unit": {"r²SCAN+rVV10": 49.5, "r²SCAN": 48.3, "PBEsol": 48.4, "LDA": 50.4, "HSE06": 48.6, "methods_agree_on_the_sign": "yes"}, "the wurtzite phase's gap, in eV": {"r²SCAN+rVV10": -1.58, "r²SCAN": -1.57, "PBEsol": -1.33, "LDA": -1.57, "HSE06": -1.6, "methods_agree_on_the_sign": "yes"}, "the wurtzite phase's last filled and first empty levels, in eV": {"HSE06": [0.25, -1.36]}}, "phases": {"wurtzite": {"search": "PET-MAD relaxed 51 starts, of which 51 kept this phase, and r²SCAN+rVV10 refined 2.", "r²SCAN+rVV10": {"a_A": 3.332, "c_A": 5.153, "c_over_a": 1.546, "mean_u": 0.3922, "least_and_most_buckling_of_a_column_A": [0.27, 0.73], "volume_per_cation_site_A3": 24.78, "by_element": {"Al": {"coordination": 3.9, "bond_A": 1.92, "bader_charge_e": 2.48}, "Er": {"coordination": 4.0, "bond_A": 2.207, "bader_charge_e": 1.89}, "N": {"coordination": 3.5, "bond_A": 1.965, "bader_charge_e": -2.29}}}, "r²SCAN": {"a_A": 3.337, "c_A": 5.168}, "PBEsol": {"a_A": 3.338, "c_A": 5.142}, "LDA": {"a_A": 3.311, "c_A": 5.096}, "gap_eV": {"r²SCAN+rVV10": 3.31, "r²SCAN": 3.33, "PBEsol": 2.78, "LDA": 2.85, "HSE06": 4.03}}, "layered hexagonal (held flat)": {"r²SCAN+rVV10": {"a_A": 3.507, "c_A": 4.522, "c_over_a": 1.289, "mean_u": 0.5, "least_and_most_buckling_of_a_column_A": [0.0, 0.0], "volume_per_cation_site_A3": 24.09, "by_element": {"Al": {"coordination": 4.1, "bond_A": 1.963, "bader_charge_e": 2.49}, "Er": {"coordination": 4.7, "bond_A": 2.232, "bader_charge_e": 1.89}, "N": {"coordination": 3.9, "bond_A": 2.021, "bader_charge_e": -2.29}}}, "r²SCAN": {"a_A": 3.513, "c_A": 4.536}, "PBEsol": {"a_A": 3.517, "c_A": 4.495}, "LDA": {"a_A": 3.489, "c_A": 4.45}, "gap_eV": {"r²SCAN+rVV10": 1.83, "r²SCAN": 1.88, "PBEsol": 1.43, "LDA": 1.35, "HSE06": 2.53}, "last_filled_and_first_empty_levels'_shifts_from_the_wurtzite_phase_eV": {"HSE06": [1.07, -0.42]}}, "rock salt": {"search": "PET-MAD relaxed 59 starts, of which 59 kept this phase, and r²SCAN+rVV10 refined 7.", "r²SCAN+rVV10": {"a_A": 4.421, "volume_per_cation_site_A3": 21.6, "by_element": {"Al": {"coordination": 4.8, "bond_A": 2.018, "bader_charge_e": 2.5}, "Er": {"coordination": 5.5, "bond_A": 2.307, "bader_charge_e": 1.92}, "N": {"coordination": 4.5, "bond_A": 2.079, "bader_charge_e": -2.3}}}, "r²SCAN": {"a_A": 4.443}, "PBEsol": {"a_A": 4.392}, "LDA": {"a_A": 4.353}, "gap_eV": {"r²SCAN+rVV10": 2.1, "r²SCAN": 2.22, "PBEsol": 1.53, "LDA": 1.44, "HSE06": 2.81}, "last_filled_and_first_empty_levels'_shifts_from_the_wurtzite_phase_eV": {"HSE06": [0.79, -0.42]}}, "zinc blende": {"search": "PET-MAD relaxed 51 starts, of which 51 kept this phase, and r²SCAN+rVV10 refined 2.", "r²SCAN+rVV10": {"a_A": 4.634, "volume_per_cation_site_A3": 24.87, "by_element": {"Al": {"coordination": 4.0, "bond_A": 1.92, "bader_charge_e": 2.48}, "Er": {"coordination": 4.0, "bond_A": 2.205, "bader_charge_e": 1.87}, "N": {"coordination": 3.5, "bond_A": 1.966, "bader_charge_e": -2.27}}}, "r²SCAN": {"a_A": 4.643}, "PBEsol": {"a_A": 4.637}, "LDA": {"a_A": 4.598}, "gap_eV": {"r²SCAN+rVV10": 3.07, "r²SCAN": 3.11, "PBEsol": 2.61, "LDA": 2.62, "HSE06": 3.79}, "last_filled_and_first_empty_levels'_shifts_from_the_wurtzite_phase_eV": {"HSE06": [-0.05, -0.28]}}}, "r²SCAN+rVV10_structure_of_the_wurtzite_phase": {"cell_A": [[9.997, 0.0, 0.0], [0.0, 11.543, 0.0], [0.0, 0.0, 10.306]], "fractional_positions": {"Al": "0.9991 0.0158 0.9977; 0.1666 0.2414 0.0001; 0.9964 0.1569 0.2486; 0.9919 0.0121 0.5043; 0.1451 0.2562 0.5023; 0.9921 0.1716 0.7511; 0.1594 0.4116 0.7520; 0.9895 0.6752 0.2650; 0.1528 0.9296 0.2616; 0.9859 0.4949 0.5152; 0.9903 0.6706 0.7432; 0.1556 0.9223 0.7518; 0.3313 0.1689 0.2663; 0.5101 0.4049 0.2627; 0.5161 0.2479 0.4925; 0.3395 0.4936 0.0101; 0.5039 0.7444 0.9957; 0.5182 0.9209 0.2630; 0.5202 0.7504 0.5083; 0.5110 0.9080 0.7425; 0.8311 0.2445 0.9924; 0.6749 0.1575 0.2642; 0.6801 0.9962 0.5038; 0.8329 0.2480 0.5079; 0.6766 0.1615 0.7406; 0.8290 0.4113 0.7466; 0.6548 0.4965 0.9952; 0.8415 0.9225 0.2632; 0.6810 0.5019 0.5098; 0.8284 0.7509 0.5103; 0.6749 0.6679 0.7474; 0.8423 0.9246 0.7422", "Er": "0.1553 0.4080 0.2354; 0.9910 0.4938 0.9754; 0.1495 0.7587 0.0069; 0.1542 0.7580 0.4914; 0.3373 0.9940 0.0081; 0.5062 0.2554 0.0115; 0.3423 0.0000 0.4829; 0.3269 0.1633 0.7324; 0.5084 0.4145 0.7377; 0.3422 0.6750 0.2374; 0.3311 0.4911 0.4844; 0.3343 0.6724 0.7527; 0.6721 0.9997 0.9961; 0.8300 0.4086 0.2512; 0.8245 0.7595 0.9894; 0.6722 0.6675 0.2492", "N": "0.9969 0.0020 0.1889; 0.1648 0.2203 0.1871; 0.9899 0.1698 0.4381; 0.1312 0.4116 0.4471; 0.0004 0.0117 0.6888; 0.1371 0.2594 0.6867; 0.9993 0.1762 0.9391; 0.1863 0.4029 0.9519; 0.9894 0.5285 0.1862; 0.1473 0.7661 0.2308; 0.9718 0.6526 0.4514; 0.1417 0.9406 0.4395; 0.9955 0.4987 0.7092; 0.1434 0.7622 0.7091; 0.9904 0.6686 0.9206; 0.1483 0.9367 0.9352; 0.3405 0.0009 0.2359; 0.5056 0.2394 0.2290; 0.3266 0.1965 0.4540; 0.5322 0.4096 0.4498; 0.3343 0.9720 0.7011; 0.5225 0.2331 0.6760; 0.3250 0.1713 0.9448; 0.4939 0.4312 0.9460; 0.3524 0.4811 0.2067; 0.5129 0.7796 0.1748; 0.3564 0.6813 0.4569; 0.5350 0.9045 0.4440; 0.3107 0.4901 0.6947; 0.5266 0.7524 0.6884; 0.3391 0.6579 0.9802; 0.5057 0.8920 0.9225; 0.6759 0.0010 0.2147; 0.8330 0.2258 0.1809; 0.6774 0.1602 0.4484; 0.8314 0.4106 0.4669; 0.6740 0.9981 0.6922; 0.8333 0.2483 0.6920; 0.6795 0.1726 0.9226; 0.8021 0.4019 0.9356; 0.6482 0.4858 0.1797; 0.8503 0.7690 0.2041; 0.6738 0.6632 0.4610; 0.8410 0.9168 0.4523; 0.6913 0.5124 0.6905; 0.8328 0.7576 0.6984; 0.6491 0.6526 0.9358; 0.8569 0.9360 0.9232"}}, "run_times": ["one phase's search with PET-MAD, and its r²SCAN+rVV10 relaxations in our DFT code, 3 runs (96 atoms): 178 to 533 s each on 4 vCPUs (AMD EPYC).", "one phase's search with PET-MAD, and its r²SCAN+rVV10 relaxations in our DFT code, 3 runs (96 atoms): 168 to 366 s each on 8 vCPUs (AMD EPYC).", "one route's r²SCAN+rVV10 relaxations and elastic bands in our DFT code, with starts and steps from PET-MAD (96 atoms): 975 s on 4 vCPUs (AMD EPYC).", "r²SCAN+rVV10 single points in our DFT code, with a search for lower electronic states and Bader charges (96 atoms): 467 s on 8 vCPUs (AMD EPYC).", "the phases, bands and saddle relaxed again in r²SCAN, in our DFT code, with steps from PET-MAD (96 atoms): 638 s on 4 vCPUs (AMD EPYC).", "r²SCAN single points in our DFT code, with a search for lower electronic states (96 atoms): 179 s on 8 vCPUs (AMD EPYC).", "the phases, bands and saddle relaxed again in PBEsol, in our DFT code, with steps from PET-MAD (96 atoms): 699 s on 4 vCPUs (AMD EPYC).", "PBEsol single points in our DFT code, with a search for lower electronic states (96 atoms): 132 s on 8 vCPUs (AMD EPYC).", "the phases, bands and saddle relaxed again in LDA, in our DFT code, with steps from PET-MAD (96 atoms): 885 s on 4 vCPUs (AMD EPYC).", "LDA single points in our DFT code, with a search for lower electronic states (96 atoms): 116 s on 8 vCPUs (AMD EPYC).", "HSE06 single points in our DFT code, with a search for lower electronic states (96 atoms): 40 s on one H200."]}